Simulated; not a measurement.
{"formula": "Na6SbP", "space_group": "P-6m2", "property": "relaxed structure and formation energy", "method": {"name": "r²SCAN+rVV10", "program": "dft"}, "notes": ["A learned potential took the relaxation's first steps, and DFT finished it. No distortion of lower symmetry was looked for, except any that an order of spins or orbitals brings, so the crystal may be unstable against one.", "The values with spin–orbit coupling rest on a further run, with no atom moved. All the others leave it out.", "The hull is built from a list of measured and predicted phases of these elements, in the same method. Most of those were relaxed by a learned potential and then loosely by DFT, which in a few left the potential's cell as it was.", "A label such as Na1 counts that element's sites, in the structure's order.", "The formation energy is relative to bcc Na, rhombohedral Sb and black P (measured enthalpies usually start from red P or else from white P, which lies higher).", "Our list of phases has no other structure of this formula, so none was compared.", "Without spin–orbit coupling, a narrow gap in r²SCAN+rVV10 of a compound of Sb, Te, Hg or Tl can be too wide as well as too narrow.", "With spin–orbit coupling a gap in r²SCAN+rVV10 is usually too narrow, so it needn't be nearer the real one than the gap without."], "structure": {"cell": {"a": 5.124, "c": 9.095}, "sites": [["Na", "1a", 0, 0, 0], ["Na", "1b", 0, 0, 0.5], ["Na", "2h", "1/3", "2/3", 0.3402], ["Na", "2i", "2/3", "1/3", 0.1788], ["Sb", "1c", "1/3", "2/3", 0], ["P", "1f", "2/3", "1/3", 0.5]], "relaxed_in": "r²SCAN+rVV10", "before_relaxation": {"source": "a calculated one from the Open Quantum Materials Database", "space_group": "P-6m2", "cell": {"a": 5.153, "c": 9.129}, "sites": [["Na", "1a", 0, 0, 0], ["Na", "1b", 0, 0, 0.5], ["Na", "2h", "1/3", "2/3", 0.3407], ["Na", "2i", "2/3", "1/3", 0.1791], ["Sb", "1c", "1/3", "2/3", 0], ["P", "1f", "2/3", "1/3", 0.5]]}}, "values": {"formation_energy_eV_per_atom": -0.493, "energy_above_hull_meV_per_atom": 19, "cohesive_energy_eV_per_atom": 2.14, "band_gap_eV": 0.78, "gap_is_direct": true, "least_direct_gap_eV": 0.78, "density_g_per_cm3": 2.33, "volume_Å3_per_atom": 25.85, "magnetic_order": "none", "formation_energy_with_spin_orbit_eV_per_atom": -0.493, "band_gap_with_spin_orbit_eV": 0.61, "least_direct_gap_with_spin_orbit_eV": 0.61, "dimensions_of_bonding": 3, "is_polar": false, "nearest_neighbours_Å": {"Na–Na": 2.91, "Na–P": 2.92, "Na–Sb": 2.96}, "neighbours": {"Na1": "3 Sb at 2.96 Å and 6 Na at 3.38 Å", "Na2": "3 P at 2.96 Å and 6 Na at 3.30 Å", "Na3": "7 Na (1 at 2.91 and 6 at 3.30 Å), 1 Sb at 3.09 Å and 3 P at 3.30 Å", "Na4": "1 P at 2.92 Å, 7 Na (1 at 3.25, 3 at 3.30 and 3 at 3.38 Å) and 3 Sb at 3.38 Å", "Sb": "11 Na (3 at 2.96, 2 at 3.09 and 6 at 3.38 Å)", "P": "11 Na (2 at 2.92, 3 at 2.96 and 6 at 3.30 Å)"}, "lowest_mixture_of_other_formulas": [{"formula": "Na3P", "space_group": "P6_3/mmc", "share_of_atoms": 0.5, "formation_energy_eV_per_atom": -0.464, "structure_is_from": "the Materials Project"}, {"formula": "Na3Sb", "space_group": "P6_3/mmc", "share_of_atoms": 0.5, "formation_energy_eV_per_atom": -0.56, "structure_is_from": "the Materials Project"}], "energy_above_that_mixture_meV_per_atom": 19}, "notes_on_the_results": {"notes": ["Through its 3 P, Na2 shares edges with 6 Na, and corners with 18 Na (Na–P–Na 90 to 154°). Through its 3 P, Na3 shares a face with 1 Na, edges with 3 Na, and corners with 21 Na (Na–P–Na 64 to 154°). Through its 1 P, Na4 shares corners with 10 Na (Na–P–Na 64 to 180°). That count leaves out Sb.", "The relaxed crystal is itself among the listed phases, one from OQMD.", "No moments survive from a start with parallel spins.", "The band gap is direct, at Γ."], "on_the_method": {"known_error": "On compounds with a large volume per atom in our tests, it missed measured formation enthalpies by 0.06 eV per atom and volumes by 1.7% on average. Its competing phases and elements may have used any of our builds. Put on one zero, their energies agreed within 0.13 meV per atom in nine of ten, but about one magnetic run in fifty ended in another state."}}, "run_times": {"relaxation_and_ground_state": ["The learned potential PET-MAD, first guess at the structure, which DFT may not use (8 atoms): 15 s on 4 vCPUs (Intel Xeon).", "r²SCAN+rVV10 single point, 3 runs (8 atoms): from 4 s (75 k-points) to 7 s (75 k-points, spin-polarised) on 4 vCPUs (AMD EPYC), summing to 17 s.", "r²SCAN+rVV10 relaxation (8 atoms, 144 k-points, 5 steps): 9 s on 4 vCPUs (AMD EPYC).", "r²SCAN+rVV10 single point with band energies (8 atoms, 144 k-points, bands at 84 k-points): 6 s on 16 vCPUs (Intel Xeon).", "r²SCAN+rVV10 single point with band energies (8 atoms, 144 k-points, bands at 3 k-points): 6 s on 4 vCPUs (AMD EPYC).", "r²SCAN+rVV10+SOC single point with band energies, 2 runs (8 atoms, 75 k-points): 3 s (with a search for the band edges over many further k-points) and 6 s (bands at 9 k-points) on 16 vCPUs (AMD EPYC).", "Together these used 7.1 vCPU-minutes."]}}